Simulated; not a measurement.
{"formula": "SrBiO3", "space_group": "R3", "property": "Pockels effect", "method": {"name": "r²SCAN perturbation theory for χ⁽²⁾, the Raman tensors, the Born charges and the vibrations at Γ, in a clamped cell at 0 K and at low optical frequency", "program": "The DFT code, with our own scripts for combining those by Veithen, Gonze and Ghosez's formula", "known_error": "In our tests on ten bulk crystals with gaps over 1.5 eV in r²SCAN, a main entry was typically 16% from the measured one and 0.6 to 1.3 times it, but three or four times off against films of AlN and GaN, and other entries were rougher."}, "notes": ["r is in Voigt's notation, with x along a and z along c. Symmetry gives the entries that aren't listed, and all change sign in the inverted crystal.", "Each largest value is over all polarisations of the light and directions of the field. The field's sense, which isn't given, is the one that makes r positive, and its parts' signs follow that.", "A field E changes the refractive index n by −n³rE/2.", "Where a cation has a lone pair, as Pb, Bi and Sn can, r²SCAN can greatly overstate the polar distortion, as it did in PbTiO₃ and Sn₂P₂S₆.", "The tests that give the known error had no compound of Bi.", "The values leave out spin–orbit coupling.", "The remaining notes are on the crystal's structure and ground state.", "The gap in r²SCAN is typically 20 to 30% too narrow, by our tests."], "values": {"largest_r_pm_per_V": 4.57, "largest_n3r_pm_per_V": 42.1, "largest_n3r_over_the_permittivity_along_the_field_pm_per_V": 1.89, "of_the_largest_r": {"light_polarised": "at θ = 45° from z and φ = −36° from x", "field": "at θ = 76° from z and φ = −154° from x", "electrons_part_pm_per_V": 1.03, "ions_part_pm_per_V": 3.54, "clamped_permittivity_along_the_field": 26.5, "vibrations_that_give_most": [{"frequency_cm-1": 105, "part_pm_per_V": 2.2, "kinetic_energy": "59% on Bi, 28% on Sr and 13% on O"}, {"frequency_cm-1": 186, "part_pm_per_V": 0.54, "kinetic_energy": "80% on O and 12% on Sr"}, {"frequency_cm-1": 140, "part_pm_per_V": 0.53, "kinetic_energy": "68% on Sr and 22% on Bi"}]}, "of_the_largest_n3r_over_the_permittivity": {"light_polarised": "at θ = 31° from z and φ = −38° from x", "field": "at θ = 23° from z and φ = −156° from x", "refractive_index": 2.016, "r_pm_per_V": 3.25, "electrons_part_pm_per_V": 1.19, "ions_part_pm_per_V": 2.06, "clamped_permittivity_along_the_field": 14.0, "vibrations_that_give_most": [{"frequency_cm-1": 105, "part_pm_per_V": 0.79, "kinetic_energy": "59% on Bi, 28% on Sr and 13% on O"}, {"frequency_cm-1": 308, "part_pm_per_V": -0.68, "kinetic_energy": "82% on O and 17% on Bi"}]}, "r_pm_per_V": {"r41": 3.47, "r33": 2.84, "r51": -1.91, "r22": -0.68, "r11": -0.66, "r13": -0.66}, "electrons_parts_pm_per_V": {"r41": 0.0, "r33": 1.41, "r51": 0.28, "r22": -2.96, "r11": 0.21, "r13": 0.22}, "ions_parts_pm_per_V": {"r41": 3.47, "r33": 1.43, "r51": -2.19, "r22": 2.28, "r11": -0.88, "r13": -0.87}, "refractive_indices_for_light_polarised": {"across c": 2.226, "along c": 1.955}}, "structure": {"cell": {"a": 6.001, "c": 15.801}, "sites": [["Sr", "3a", 0, 0, 0], ["Sr", "3a", 0, 0, 0.2686], ["Bi", "3a", 0, 0, 0.4842], ["Bi", "3a", 0, 0, 0.7834], ["O", "9b", 0.0628, 0.388, 0.066], ["O", "9b", 0.068, 0.7305, 0.55]], "relaxed_in": "r²SCAN", "starting_structure": "a calculated one from the Alexandria database"}, "ground_state": {"method": "r²SCAN", "program": "dft", "energy_above_hull_meV_per_atom": 39, "magnetic_order": "none"}, "notes_on_the_results": {"notes": ["The electrons' response keeps r²SCAN's own gap, which is about 2.1 eV on its k-mesh, though a mesh can miss the band edges. The cell is clamped, as above its acoustic resonances, so the part that a piezoelectric strain adds is left out.", "The product n³r is largest for about the same light and field as r.", "The remaining notes are on the crystal's structure and ground state.", "The crystal lies 39 meV per atom above another structure of this formula, a measured one (COD 1008815) in space group P2_1/c."]}, "run_times": {"this_property": ["r²SCAN DFPT Raman tensors and χ⁽²⁾ with their ground state (10 atoms, 4×4×4 k-mesh, further k-points of its own for the field's response): 28 s on 16 vCPUs (AMD EPYC).", "r²SCAN DFPT Γ-point phonons, permittivity and Born charges with their ground state (10 atoms, 98 k-points, further k-points of its own for the field's response): 24 s on 16 vCPUs (AMD EPYC).", "Together these used 14 vCPU-minutes."]}}